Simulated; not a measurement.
{"formula": "As2Se2S", "space_group": "C2/m", "property": "phonon spectrum", "method": {"name": "harmonic phonons by finite displacements in r²SCAN+rVV10", "program": "The DFT code for the forces and phonopy 4.13 for the dynamical matrices, with our own scripts for the force constants, their interpolation and the sums", "known_error": "In our tests of r²SCAN on insulators without moments, the highest optical frequency at Γ, without any longitudinal shift, was typically 1.3% from the measured one (91 crystals) and the entropy at 298 K 1.2% (62), with nine in ten within about 6 and 4%, but one soft polar mode was 30% too low. Those tests had phonopy's usual interpolation, and not this one, which hasn't been tested against measurement. It's least sure for the softest sound waves, which it can make too stiff or too soft, and so for the displacements, above all in layers, chains or molecules."}, "notes": ["The LO–TO splitting is from Born charges and ε∞ found by perturbation theory with r²SCAN.", "The optical frequencies at Γ are without the shift of the longitudinal modes.", "The sums over the modes are given whether or not the crystal survives to each temperature, and leave out anharmonicity and thermal expansion.", "An instability between the calculated wavevectors could be missed, as could a weak one to a uniform strain.", "The Debye temperature is that of a Debye spectrum with the same mean frequency, and can lie far from the usual one, which rests on the sound waves.", "Wavevectors q are in the reciprocal axes of the conventional cell."], "caution": "Some of these results are doubtful; see the notes after them.", "structure": {"cell": {"a": 13.73, "b": 3.672, "c": 9.455, "beta": 95.85}, "sites": [["As", "4i", 0.1076, 0, 0.4223], ["As", "4i", 0.2938, 0, 0.8689], ["Se", "4i", 0.2672, 0, 0.3302], ["Se", "4i", 0.4758, 0, 0.7204], ["S", "4i", 0.1431, 0, 0.9568]], "relaxed_in": "r²SCAN+rVV10", "starting_structure": "a calculated one, made by putting other elements into a structure from the Materials Project or the Crystallography Open Database and relaxing it with the learned potential PET-OMat"}, "values": {"has_imaginary_modes": false, "highest_frequency_cm-1": 350, "optical_frequencies_at_gamma_cm-1": [43, 47, 50, 52, 54, 77, 84, 91, 100, 109, 126, 139, 150, 158, 170, 177, 182, 206, 207, 216, 219, 237, 248, 264, 273, 318, 335], "highest_longitudinal_frequency_at_gamma_cm-1": 350, "frequencies_at_zone_boundary_cm-1": {"q = (1, 0, 1/2)": [23, 32, 37, 45, 51, 54, 60, 61, 61, 86, 95, 106, 112, 127, 131, 148, 173, 175, 176, 181, 205, 206, 213, 220, 247, 253, 253, 277, 317, 346], "q = (0, 0, 1/2)": [25, 34, 34, 37, 42, 46, 58, 64, 65, 82, 102, 105, 114, 129, 136, 153, 175, 176, 178, 181, 204, 205, 219, 220, 245, 252, 260, 289, 317, 341], "q = (1, 0, 0)": [26, 33, 40, 44, 44, 50, 51, 57, 76, 78, 90, 105, 110, 122, 135, 148, 162, 175, 178, 178, 206, 209, 219, 219, 240, 247, 268, 270, 317, 340], "q = (1/2, 1/2, 0)": [34, 36, 67, 74, 78, 79, 88, 91, 105, 107, 113, 115, 131, 133, 137, 139, 169, 170, 186, 189, 200, 203, 211, 214, 222, 222, 237, 237, 319, 320], "q = (1/2, 1/2, 1/2)": [36, 39, 70, 71, 76, 77, 93, 93, 102, 105, 120, 120, 131, 136, 137, 138, 169, 171, 180, 182, 207, 208, 211, 212, 219, 221, 236, 237, 318, 320]}, "dispersion_cm-1": {"(ζ, 0, 0)": {"ζ = 0": [0, 0, 0, 43, 49, 50, 52, 54, 77, 84, 91, 102, 109, 126, 139, 150, 159, 170, 177, 182, 206, 207, 219, 219, 237, 248, 264, 273, 318, 343], "ζ = 1/2*": [22, 22, 29, 44, 47, 49, 52, 56, 76, 81, 91, 103, 110, 125, 138, 149, 161, 173, 176, 181, 205, 208, 219, 219, 238, 249, 264, 272, 317, 341], "ζ = 1": [26, 33, 40, 44, 44, 50, 51, 57, 76, 78, 90, 105, 110, 122, 135, 148, 162, 175, 178, 178, 206, 209, 219, 219, 240, 247, 268, 270, 317, 340]}, "(0, ζ, 0)": {"ζ = 0": [0, 0, 0, 43, 47, 50, 52, 71, 77, 91, 100, 109, 126, 138, 139, 150, 158, 177, 182, 206, 207, 216, 219, 233, 237, 248, 264, 273, 318, 335], "ζ = 1/2*": [33, 37, 70, 73, 76, 80, 89, 91, 106, 106, 113, 116, 132, 133, 137, 140, 169, 170, 186, 188, 201, 202, 210, 215, 221, 222, 237, 238, 319, 320], "ζ = 1": [26, 33, 40, 44, 44, 50, 51, 57, 76, 78, 90, 105, 110, 122, 135, 148, 162, 175, 178, 178, 206, 209, 219, 219, 240, 247, 268, 270, 317, 340]}, "(0, 0, ζ)": {"ζ = 0": [0, 0, 0, 43, 50, 52, 54, 54, 77, 84, 91, 109, 112, 126, 141, 150, 170, 177, 177, 182, 206, 207, 219, 222, 237, 259, 264, 286, 318, 342], "ζ = 1/4*": [17, 21, 26, 39, 47, 51, 56, 58, 72, 87, 92, 108, 113, 127, 139, 151, 172, 177, 177, 182, 205, 206, 219, 221, 239, 258, 260, 288, 318, 341], "ζ = 1/2": [25, 34, 34, 37, 42, 46, 58, 64, 65, 82, 102, 105, 114, 129, 136, 153, 175, 176, 178, 181, 204, 205, 219, 220, 245, 252, 260, 289, 317, 341]}}, "density_of_states": {"bin_width_cm-1": 20, "percent_of_modes": [0, 6, 8, 9, 7, 10, 10, 6, 6, 7, 10, 9, 5, 1, 0, 3, 3, 0]}, "mean_frequency_cm-1": 154, "mean_frequency_by_element_cm-1": {"As": 144, "Se": 131, "S": 220}, "debye_temperature_of_the_mean_frequency_K": 295, "widest_gap_cm-1": 23, "branch_groups": [{"branches": 28, "range_cm-1": [0, 289], "kinetic_energy_percent": {"Se": 43, "As": 41, "S": 16}}, {"branches": 2, "range_cm-1": [312, 350], "kinetic_energy_percent": {"S": 74, "As": 25}}], "zero_point_energy_meV_per_atom": 28.6, "vibrational_free_energy_meV_per_atom": {"50 K": 28, "100 K": 22, "200 K": 0, "298 K": -34, "600 K": -179, "1000 K": -432}, "vibrational_entropy_J_per_K_mol_atoms": {"50 K": 5.5, "100 K": 14.4, "200 K": 28.1, "298 K": 37.2, "600 K": 54.1, "1000 K": 66.8}, "isochoric_heat_capacity_J_per_K_mol_atoms": {"50 K": 8.8, "100 K": 16.7, "200 K": 22.1, "298 K": 23.6, "600 K": 24.6, "1000 K": 24.8}, "isochoric_specific_heat_at_298_K_J_per_g_K": 0.347, "mean_on_site_force_constant_N_per_m": {"As": 119, "Se": 97, "S": 102}, "rms_displacement_along_one_axis_at_298_K_Å": {"As": 0.13, "Se": 0.122, "S": 0.111}, "rms_displacement_along_one_axis_at_0_K_Å": {"As": 0.049, "Se": 0.047, "S": 0.055}, "rms_displacement_by_axis_at_298_K_Å": {"As": {"a": 0.137, "b": 0.107, "c": 0.137}, "Se": {"a": 0.118, "b": 0.1, "c": 0.143}, "S": {"a": 0.109, "b": 0.105, "c": 0.118}}}, "ground_state": {"method": "r²SCAN+rVV10", "program": "dft", "energy_above_hull_meV_per_atom": 36, "magnetic_order": "none"}, "notes_on_the_results": {"notes": ["The force constants are from frozen waves at 6 distinct wavevectors, on a superlattice that is at least 7 Å across. One 10.5 Å across wasn't run, since it might have passed our limits on one calculation's memory, time or number of runs. One further wave was calculated apart, and the interpolation doesn't use it.", "For the interpolation, each force constant, apart from the dipoles' part, which is summed by Ewald's method, is shared among its pair's periodic images, with weights that fall as the seventh power of their distance, and the shares are then adjusted to meet Born and Huang's conditions of rotational invariance and zero stress. That leaves the modes at the superlattice's own wavevectors as they were calculated.", "Calculated apart, the lowest mode is 19 cm⁻¹ at q = (2/5, 0, 1/5), where the interpolation gives 22.", "The zone's boundary is listed only where a wave doubles the cell. The softest mode there has 48% of its kinetic energy on Se and 42% on As. Se moves furthest.", "The displacements are rough, since they rest on long waves that slide layers, chains or molecules past one another.", "The dispersion's lines are in the reciprocal axes of the conventional cell, and run from Γ up to the wave that doubles the primitive cell. A point with * is interpolated, which is least sure for the lowest branches, and can make a real mode imaginary, or an imaginary one real. At ζ = 0 the longitudinal modes have their shift for that direction. On a superlattice under 10 Å across, a low mode with * can be off by half or more, as one was in our test of HfVGe.", "The remaining notes are on the crystal's structure and ground state.", "Another structure of this formula, one from our own calculations in space group P1, whose strongest bonds, judged by their lengths, form layers, lies 34 meV per atom below the crystal.", "At its size, the gap in r²SCAN+rVV10 is typically 20 to 40% too narrow, by our tests, and can be under half the real one."]}, "run_times": {"this_property": ["r²SCAN+rVV10 single point, 94 runs: from 18 s (10 atoms, 256 k-points) to 3.7 min (50 atoms, 75 k-points) on 16 vCPUs (AMD EPYC), summing to 99 min.", "r²SCAN DFPT permittivity and Born charges with their ground state (10 atoms, 108 k-points, 525-point k-mesh for the density and further k-points of its own for the field's response): 2.8 min on 16 vCPUs (AMD EPYC).", "phonopy, phonon spectrum and thermal properties from given force constants (10 atoms): 3 s on 4 vCPUs (Intel Xeon).", "phonopy, phonon spectrum and thermal properties from given force constants (10 atoms): 34 s on 1 vCPU (Intel Xeon).", "phonopy, phonon density of states from given force constants (10 atoms): 13 s on 1 vCPU (Intel Xeon).", "phonopy, phonon dispersion from given force constants (10 atoms): 1 s on 1 vCPU (Intel Xeon).", "Together these used 27 vCPU-hours."]}}